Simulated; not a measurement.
{"formula": "BaMnAsF", "space_group": "P4/nmm", "property": "lattice thermal conductivity", "of": {"temperature_K": 600}, "method": {"name": "the phonons' Boltzmann equation with three-phonon, four-phonon and isotope scattering but none by spins, and wave-like tunnelling between branches, on forces from r²SCAN", "program": "The DFT code, phono3py 4.13 and FourPhonon 1.3, with our own scripts for the force constants", "known_error": "In our test of r²SCAN near 300 K on 44 crystals that are bonded in three dimensions, it lay typically 13% above single crystals' measured values and 50% above polycrystals', and one in ten was off by a factor of 2. None of those was a metal or a magnet, or held hydrogen."}, "notes": ["The crystal is taken as perfectly ordered, and any mixing of its elements on one kind of site, as in a solid solution, would usually lower the conductivity, and greatly if their masses differ widely.", "The conductivity is a mean over directions, for the perfect lattice as it is at 0 K, whether or not that survives to this temperature.", "The force constants were fitted to the forces in 90 randomly displaced supercells, with Born charges found by perturbation theory with PBEsol+U, on the crystal as relaxed in that, with a U of 3.9 eV on Mn.", "The forces are those of the antiferromagnetic state that was calculated, at 0 K. Heat that the spins carry is left out, and so is their scattering of phonons. That scattering would lower the lattice's part, above all where the spins are disordered. In our test at 300 K, MnF₂, MnO and MnTe, and NiO and Fe₂O₃ with a U, came out at 0.7 to 1.4 times their measured conductivities, but Cr₂O₃ at 3.4 times.", "The strongest bonds set the cubic forces' share, which says little of a loosely held atom.", "The carriers' medians are weighted by the heat that each mode carries, and that of the free path needn't be the product of the other two. These medians follow whichever modes still carry the heat, so more scattering can raise them.", "Branches are counted from the lowest at each wavevector.", "The phonons' mesh has 1,183 wavevectors, and a listed mode's share of the heat is that of all its equivalent wavevectors together. The modes nearest Γ also stand for the longer waves that the mesh misses, so their shares, and those of the lowest frequencies, depend on the mesh.", "Tunnelling between branches is in the conductivity, and is left out of the shares of the heat and of the medians.", "The grains' walls are taken to scatter every phonon. The values by axis within one grain have the bulk crystal's tunnelling.", "The heat capacity and the diffusivity too are the vibrations' alone.", "Wavevectors q are in the reciprocal axes of the conventional cell.", "The remaining notes are on the crystal's structure and ground state.", "r²SCAN can choose the wrong magnetic order, or give one to a crystal that really has none."], "caution": "The crystal's structure or ground state is in some doubt; see the notes after the results.", "values": {"conductivity_W_per_m_K": 2.9, "conductivity_by_axis_W_per_m_K": {"a": 3.4, "b": 3.4, "c": 2.0}, "isotopically_pure_conductivity_W_per_m_K": 2.9, "conductivity_in_100_nm_grains_W_per_m_K": 2.2, "conductivity_by_axis_within_one_100_nm_grain_W_per_m_K": {"a": 2.6, "b": 2.6, "c": 1.4}, "frequency_below_which_heat_is_carried_in_100_nm_grains_cm-1": {"50%": 61, "90%": 146}, "percent_of_heat_by_the_lowest_three_branches_in_100_nm_grains": 60, "lattice_thermal_diffusivity_mm2_per_s": 1.6, "isochoric_heat_capacity_MJ_per_m3_K": 1.87, "heat_carriers": {"median_free_path_nm": 16, "median_speed_km_per_s": 2.1, "median_lifetime_ps": 7.2, "percent_of_heat_capacity_that_carries_half_the_heat": 1.8}, "frequency_below_which_heat_is_carried_cm-1": {"50%": 52, "90%": 118}, "percent_of_heat_by_frequency_cm-1": {"0 to 20": 12, "20 to 40": 26, "40 to 60": 22, "60 to 80": 14, "80 to 100": 11, "100 to 120": 5, "120 to 140": 2, "140 to 160": 1, "160 to 180": 1, "180 to 200": 1, "over 200": 4}, "percent_of_heat_by_branch": {"1": 24, "2": 19, "3": 26, "4": 4, "5": 6, "6": 4, "7 to 24": 17}, "modes_that_carry_the_most_heat": [{"branch": 3, "at": "q = (1/13, 0, 0)", "equivalent_wavevectors": 4, "frequency_cm-1": 27, "speed_km_per_s": 4.3, "lifetime_ps": 43, "percent_of_heat": 4.6}, {"branch": 3, "at": "q = (0, 0, 1/7)", "equivalent_wavevectors": 2, "frequency_cm-1": 18, "speed_km_per_s": 3.7, "lifetime_ps": 120, "percent_of_heat": 3.6}, {"branch": 1, "at": "q = (1/13, 0, 1/7)", "equivalent_wavevectors": 8, "frequency_cm-1": 17, "speed_km_per_s": 2.1, "lifetime_ps": 82, "percent_of_heat": 3.4}, {"branch": 2, "at": "q = (1/13, 1/13, 0)", "equivalent_wavevectors": 4, "frequency_cm-1": 24, "speed_km_per_s": 2.7, "lifetime_ps": 62, "percent_of_heat": 2.1}, {"branch": 3, "at": "q = (1/13, 0, 1/7)", "equivalent_wavevectors": 8, "frequency_cm-1": 34, "speed_km_per_s": 4.2, "lifetime_ps": 13, "percent_of_heat": 2.0}, {"branch": 1, "at": "q = (1/13, 0, 0)", "equivalent_wavevectors": 4, "frequency_cm-1": 14, "speed_km_per_s": 2.3, "lifetime_ps": 68, "percent_of_heat": 2.0}, {"branch": 3, "at": "q = (1/13, 1/13, 0)", "equivalent_wavevectors": 4, "frequency_cm-1": 34, "speed_km_per_s": 3.9, "lifetime_ps": 22, "percent_of_heat": 1.6}, {"branch": 2, "at": "q = (1/13, 1/13, 1/7)", "equivalent_wavevectors": 8, "frequency_cm-1": 27, "speed_km_per_s": 2.6, "lifetime_ps": 25, "percent_of_heat": 1.4}], "heat_capacity_weighted_anharmonic_linewidth_percent_of_frequency": 2.9, "cubic_forces_at_classical_thermal_displacements_percent_of_harmonic": 30, "four_phonon_percent_of_heat_carrying_phonons_scattering": 12, "tunnelling_percent_of_conductivity": 4}, "structure": {"origin_choice": 2, "cell": {"a": 4.266, "c": 9.606}, "sites": [["Ba", "2c", 0.25, 0.25, 0.3391], ["Mn", "2a", 0.75, 0.25, 0], ["As", "2c", 0.25, 0.25, 0.8492], ["F", "2b", 0.75, 0.25, 0.5]], "relaxed_in": "r²SCAN", "starting_structure": "a calculated one from the Open Quantum Materials Database"}, "ground_state": {"method": "r²SCAN", "program": "dft", "energy_above_hull_meV_per_atom": 0, "magnetic_order": "antiferromagnetic"}, "notes_on_the_results": {"notes": ["The conductivity would be 16% higher without four-phonon scattering, and 3% lower in the relaxation-time approximation.", "Our own correction for the longest sound waves, which phono3py's mesh samples poorly, gives 10% of the conductivity.", "Tunnelling isn't calculated again for the mean values without four-phonon scattering, with one isotope of each element and in grains, but is held at 0.12 W/(m K).", "By the fitted force constants, the lowest optical mode at Γ is 69 cm⁻¹, moving the atoms mostly perpendicular to c, with 40% of its kinetic energy on Ba, 28% on As and 27% on Mn; and the lowest mode of the waves that double the cell, at Z, is 42 cm⁻¹, moving the atoms mostly perpendicular to c, with 48% of its kinetic energy on As, 39% on Mn and 13% on Ba.", "A separate calculation of its harmonic spectrum, by frozen waves, found no imaginary mode at its own wavevectors.", "The remaining notes are on the crystal's structure and ground state.", "Without a U, the gap in r²SCAN of a compound with moments on an open d shell can be several times too narrow."]}, "run_times": {"this_property": ["Drawing of randomly displaced supercells: 1 s on 4 vCPUs (Intel Xeon).", "r²SCAN single point, 94 runs (spin-polarised): from 10 s (24 atoms, 12 k-points) to 51 s (40 atoms, 3×3×3 k-mesh) on 16 vCPUs, summing to 31 min.", "PBEsol+U single point, 2 runs (8 atoms, spin-polarised): 11 s (64 k-points) and 21 s (216 k-points) on 4 vCPUs (AMD EPYC).", "PBEsol+U relaxation (8 atoms, 64 k-points, spin-polarised, 6 steps): 19 s on 4 vCPUs (AMD EPYC).", "PBEsol+U single point with band energies, 2 runs (8 atoms, 216 k-points, spin-polarised): 17 s (bands at 3 k-points) and 31 s (bands at 58 k-points) on 4 vCPUs (AMD EPYC).", "PBEsol+U DFPT permittivity and Born charges with their ground state (8 atoms, 128 k-points, 128-point k-mesh for the field's response in a reduced basis, 576-point k-mesh for the sum of the electric susceptibility, spin-polarised): 2.4 min on 16 vCPUs (AMD EPYC).", "phono3py and FourPhonon, phonon Boltzmann transport with three-phonon scattering and randomly sampled four-phonon processes, after a fit of force constants to given forces (8 atoms, 1,183 three-phonon q-points): 2.1 min on 16 vCPUs (AMD EPYC).", "Together these used 9.5 vCPU-hours."]}}